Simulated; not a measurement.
{"material": "amorphous La₀.₆Ga₀.₄O₁.₅ on Si", "family": "amorphous insulators on silicon, germanium and other cubic channels", "design": {"channel": "Si", "host": "La", "guest": "Ga", "share": 0.4, "nitrogen": 0}, "what": "one periodic stack of amorphous La₀.₆Ga₀.₄O₁.₅ and Si(001), with two interfaces", "formula": "Ga18La26O82Si88", "method": "A stack is periodic, with two abrupt interfaces on Si(001), and has no native oxide, interlayer, hydrogen or fixed charge. The insulator has just enough extra anions to take the electrons of the faces' cut bonds. The insulator was melted and quenched between the faces by the learned potential PET-MAD, with every mass set to 25 u, under restraints that keep the channel whole, its back bonds free of anions, the anions apart and the film unpolarised. Then r²SCAN relaxed it for up to about eight steps at one k-point, with the channel's inner planes held, and lined up the two sides by the potentials at their atoms. The insulator's edges are medians over 6 cells of the glass alone, which PET-MAD quenched and r²SCAN relaxed. They are from PBE0 with 1/ε∞ of exact exchange, in one snapshot of PET-MAD's zero-point and 300 K vibrations. The channel's edges are HSE06's at r²SCAN's lattice, with the valence edge raised as spin–orbit coupling raises r²SCAN's. The code is our DFT code, but for the channel's lattice and spin–orbit shift and the glass's ε∞, which are VASP's.", "check_against_measurements": {"summary": "This method failed its check, against internal photoemission from one group on 12 channels and photoemission from seven groups on silicon. Between channels, a change in the insulator's conduction edge over the channel's valence edge was 0.68 eV off (root mean square), where 0.5 was allowed and predicting no change gives 0.70. A change of insulator was 0.69 eV off for electrons, against 0.64, and 0.87 for holes, against 0.92. Without silica, both were about twice as far off as predicting no change. Against internal photoemission, the conduction edges of insulators other than silica lay 0.5 eV too low on silicon, on average, and 0.5 eV too high on germanium. Barriers for holes were 0.7 eV too high on average, and Al₂O₃'s and HfO₂'s on silicon 0.9 to 2.3 eV too high. Nine of the alloy channels weren't compared, SiGe among them. The channel's gap, which the barrier for electrons subtracts, is unchecked, as are the density, the permittivity and the bonds.", "properties": {}}, "caveats": ["The potential feels no long-range field, and it sets where the ions near the interface end up, and so the interface's dipole. Melting eight pairs again in r²SCAN moved their mean barriers by up to 0.7 eV, and the standard errors leave that out.", "A stack has a gap if r²SCAN gives it over 0.3 eV at its one k-point. The others are averaged in, and the mean is unsound if they are the majority.", "By our own rule, a cell is partly crystallised if its cations' strongest Bragg peak is over half a perfect crystal's. Glassy ones have 0.15 to 0.4 of it, and some lie between.", "The hybrid's gaps of these glasses can miss those of real films by about 2 eV either way. Silica's is 9.9 eV against a measured 8.9 (Afanas'ev and Stesmans, 2000)."], "against_photoemission": "This very pair wasn't compared. In the check's AlLaO₃ on Si, the insulator's conduction edge over the channel's valence edge is within 0.1 eV of one group's measured value, and the barrier for holes is 0.36 eV above what follows from that group's gap of the insulator. In the check's LaLuO₃ on Si, the insulator's conduction edge over the channel's valence edge is 0.12 eV below one group's measured value, and the barrier for holes is 0.21 eV above what follows from that group's gap of the insulator. In the check's LaScO₃ on Si, the insulator's conduction edge over the channel's valence edge is 0.18 eV below one group's measured value, and the barrier for holes is within 0.1 eV of what follows from that group's gap of the insulator. This design may miss by another amount.", "this_stack": {"electron_barrier_ev": 1.175, "hole_barrier_ev": 3.068, "r2scan_gap_at_one_k_point_ev": 1.247}, "mean_of_all_stacks": {"electron_barrier_ev": 1.257, "hole_barrier_ev": 2.986, "percent_with_a_gap": 100.0}, "partly_crystallised": false, "strongest_bragg_peak_of_the_cations": 0.229, "mean_atom_of_the_channel_faces": {"bonds_to_insulator_anions": 2.0, "bonds_to_insulator_cations": 0.0, "bonds_along_the_face": 0.0, "share_with_under_four_bonds": 0.0}, "largest_force_left_ev_angstrom": 0.17, "quench_ps": 13.8, "structure_from_learned_potential": {"lattice_angstrom": [[10.88, 0.0, 0.0], [0.0, 10.88, 0.0], [0.0, 0.0, 32.257]], "sites_fractional": [["Si", 0.9749, 0.9827, 0.4206], ["Si", 0.2875, 0.2747, 0.4233], ["Si", 0.0211, 0.5202, 0.4154], ["Si", 0.2291, 0.7215, 0.4257], ["Si", 0.5211, 0.0183, 0.4204], ["Si", 0.7227, 0.2294, 0.419], ["Si", 0.5048, 0.4714, 0.4232], ["Si", 0.7916, 0.7565, 0.4227], ["Si", 0.136, 0.3724, 0.3806], ["Si", 0.3796, 0.1262, 0.3793], ["Si", 0.1298, 0.875, 0.3832], ["Si", 0.3839, 0.6219, 0.3851], ["Si", 0.6273, 0.371, 0.3753], ["Si", 0.8696, 0.1219, 0.3787], ["Si", 0.6326, 0.8665, 0.3838], ["Si", 0.8866, 0.6301, 0.3738], ["Si", 0.0021, 0.2498, 0.339], ["Si", 0.2501, 0.0009, 0.3389], ["Si", 0.009, 0.7591, 0.3356], ["Si", 0.2564, 0.5025, 0.3386], ["Si", 0.499, 0.2489, 0.3352], ["Si", 0.7463, 0.9955, 0.3375], ["Si", 0.5015, 0.7491, 0.3403], ["Si", 0.7528, 0.5025, 0.3363], ["Si", 0.125, 0.125, 0.2951], ["Si", 0.375, 0.375, 0.2951], ["Si", 0.125, 0.625, 0.2951], ["Si", 0.375, 0.875, 0.2951], ["Si", 0.625, 0.125, 0.2951], ["Si", 0.875, 0.375, 0.2951], ["Si", 0.625, 0.625, 0.2951], ["Si", 0.875, 0.875, 0.2951], ["Si", 0.0, 0.0, 0.253], ["Si", 0.25, 0.25, 0.253], ["Si", 0.0, 0.5, 0.253], ["Si", 0.25, 0.75, 0.253], ["Si", 0.5, 0.0, 0.253], ["Si", 0.75, 0.25, 0.253], ["Si", 0.5, 0.5, 0.253], ["Si", 0.75, 0.75, 0.253], ["Si", 0.125, 0.375, 0.2108], ["Si", 0.375, 0.125, 0.2108], ["Si", 0.125, 0.875, 0.2108], ["Si", 0.375, 0.625, 0.2108], ["Si", 0.625, 0.375, 0.2108], ["Si", 0.875, 0.125, 0.2108], ["Si", 0.625, 0.875, 0.2108], ["Si", 0.875, 0.625, 0.2108], ["Si", 0.0, 0.25, 0.1686], ["Si", 0.25, 0.0, 0.1686], ["Si", 0.0, 0.75, 0.1686], ["Si", 0.25, 0.5, 0.1686], ["Si", 0.5, 0.25, 0.1686], ["Si", 0.75, 0.0, 0.1686], ["Si", 0.5, 0.75, 0.1686], ["Si", 0.75, 0.5, 0.1686], ["Si", 0.125, 0.125, 0.1265], ["Si", 0.375, 0.375, 0.1265], ["Si", 0.125, 0.625, 0.1265], ["Si", 0.375, 0.875, 0.1265], ["Si", 0.625, 0.125, 0.1265], ["Si", 0.875, 0.375, 0.1265], ["Si", 0.625, 0.625, 0.1265], ["Si", 0.875, 0.875, 0.1265], ["Si", 0.002, 0.0021, 0.0828], ["Si", 0.247, 0.2483, 0.0831], ["Si", 0.0046, 0.4998, 0.0836], ["Si", 0.2546, 0.7455, 0.0821], ["Si", 0.504, 0.9945, 0.0826], ["Si", 0.7508, 0.2456, 0.0838], ["Si", 0.5025, 0.495, 0.0849], ["Si", 0.7527, 0.7489, 0.0843], ["Si", 0.1195, 0.3715, 0.0386], ["Si", 0.3762, 0.1218, 0.0422], ["Si", 0.1252, 0.871, 0.0408], ["Si", 0.3864, 0.6161, 0.0397], ["Si", 0.6195, 0.364, 0.0422], ["Si", 0.8809, 0.1332, 0.0389], ["Si", 0.63, 0.8648, 0.0386], ["Si", 0.882, 0.6282, 0.0422], ["Si", 0.9625, 0.2915, 0.9919], ["Si", 0.2374, 0.0122, 0.0007], ["Si", 0.9786, 0.7729, 0.9958], ["Si", 0.274, 0.4694, 0.0001], ["Si", 0.4766, 0.2602, 0.9965], ["Si", 0.7768, 0.9829, 0.0007], ["Si", 0.5471, 0.697, 0.995], ["Si", 0.7513, 0.495, 0.0075], ["O", 0.8876, 0.1767, 0.7229], ["La", 0.0725, 0.0562, 0.5943], ["La", 0.5187, 0.0793, 0.5368], ["O", 0.0697, 0.9088, 0.6465], ["Ga", 0.7389, 0.4758, 0.8663], ["O", 0.5547, 0.1654, 0.6989], ["O", 0.019, 0.0539, 0.7858], ["O", 0.2735, 0.1266, 0.6265], ["O", 0.4385, 0.8612, 0.5435], ["O", 0.3759, 0.5365, 0.5384], ["O", 0.5294, 0.4806, 0.6835], ["O", 0.6618, 0.397, 0.6108], ["O", 0.8085, 0.4585, 0.5244], ["Ga", 0.7655, 0.688, 0.8086], ["Ga", 0.3819, 0.9565, 0.8502], ["La", 0.9678, 0.735, 0.8718], ["La", 0.9272, 0.7349, 0.6385], ["O", 0.8758, 0.8785, 0.9848], ["La", 0.2514, 0.7354, 0.9392], ["La", 0.1597, 0.0908, 0.9077], ["O", 0.7053, 0.3107, 0.7538], ["La", 0.1115, 0.4331, 0.8981], ["O", 0.5982, 0.494, 0.463], ["O", 0.2153, 0.528, 0.9585], ["O", 0.9363, 0.4622, 0.4508], ["O", 0.3932, 0.3765, 0.4379], ["O", 0.374, 0.366, 0.9833], ["Ga", 0.2135, 0.2022, 0.6752], ["O", 0.7614, 0.0095, 0.6827], ["O", 0.8367, 0.1606, 0.6029], ["Ga", 0.7137, 0.1475, 0.7197], ["Ga", 0.1204, 0.9485, 0.8129], ["Ga", 0.3027, 0.7573, 0.76], ["O", 0.6682, 0.3601, 0.9014], ["O", 0.7758, 0.8774, 0.6035], ["O", 0.1211, 0.6201, 0.4341], ["O", 0.2688, 0.7625, 0.4731], ["O", 0.7807, 0.8563, 0.8133], ["O", 0.7638, 0.2947, 0.4621], ["La", 0.4165, 0.0804, 0.7596], ["La", 0.472, 0.2874, 0.879], ["Ga", 0.0731, 0.4283, 0.6318], ["O", 0.6678, 0.0614, 0.7707], ["O", 0.2431, 0.0004, 0.5208], ["O", 0.2107, 0.0704, 0.7109], ["La", 0.9927, 0.9864, 0.7189], ["La", 0.031, 0.6328, 0.744], ["Ga", 0.1444, 0.1066, 0.494], ["O", 0.2357, 0.7008, 0.7093], ["O", 0.4876, 0.748, 0.9525], ["O", 0.0307, 0.7336, 0.9504], ["O", 0.3772, 0.083, 0.8897], ["O", 0.5854, 0.4773, 0.8334], ["O", 0.2714, 0.0234, 0.8135], ["O", 0.8153, 0.3868, 0.6712], ["O", 0.5015, 0.2407, 0.8061], ["La", 0.9778, 0.2636, 0.8063], ["La", 0.8164, 0.8239, 0.5309], ["O", 0.677, 0.6403, 0.7626], ["O", 0.1483, 0.8063, 0.7809], ["La", 0.3034, 0.8855, 0.6698], ["O", 0.4578, 0.9785, 0.4643], ["O", 0.7239, 0.6592, 0.6572], ["O", 0.9603, 0.9804, 0.5425], ["O", 0.3805, 0.6225, 0.7827], ["La", 0.2588, 0.3525, 0.5402], ["O", 0.1121, 0.2459, 0.862], ["Ga", 0.6679, 0.2156, 0.7996], ["La", 0.5531, 0.4612, 0.7623], ["La", 0.6691, 0.8105, 0.7151], ["Ga", 0.7781, 0.4859, 0.4684], ["O", 0.2439, 0.2231, 0.4685], ["O", 0.1571, 0.6396, 0.8793], ["O", 0.4643, 0.2781, 0.5576], ["O", 0.6201, 0.126, 0.4339], ["O", 0.6554, 0.5932, 0.9833], ["O", 0.3276, 0.7126, 0.6189], ["La", 0.7898, 0.1992, 0.9089], ["La", 0.4795, 0.2464, 0.6389], ["O", 0.9329, 0.6538, 0.8051], ["La", 0.5546, 0.7886, 0.6014], ["O", 0.368, 0.8164, 0.8808], ["O", 0.0087, 0.4095, 0.7483], ["O", 0.881, 0.8736, 0.4393], ["O", 0.7487, 0.6456, 0.8649], ["Ga", 0.6796, 0.4999, 0.6597], ["O", 0.3204, 0.3272, 0.685], ["O", 0.3028, 0.9428, 0.9607], ["O", 0.5179, 0.8342, 0.6685], ["O", 0.7223, 0.0435, 0.9588], ["O", 0.5173, 0.1978, 0.9531], ["O", 0.0562, 0.5631, 0.6649], ["O", 0.9465, 0.409, 0.5933], ["O", 0.3914, 0.8829, 0.7373], ["Ga", 0.9535, 0.5196, 0.5466], ["O", 0.9049, 0.4247, 0.8641], ["O", 0.0743, 0.925, 0.868], ["O", 0.7951, 0.2017, 0.8352], ["O", 0.081, 0.2057, 0.5361], ["O", 0.6591, 0.67, 0.5566], ["O", 0.6446, 0.0422, 0.877], ["O", 0.0146, 0.069, 0.4602], ["Ga", 0.7355, 0.0288, 0.6257], ["O", 0.9619, 0.6814, 0.5655], ["La", 0.5204, 0.9759, 0.9362], ["Ga", 0.8162, 0.3234, 0.6168], ["Ga", 0.9401, 0.3278, 0.7058], ["La", 0.4094, 0.6152, 0.8528], ["O", 0.0573, 0.2791, 0.6626], ["Ga", 0.3501, 0.8906, 0.4966], ["La", 0.2326, 0.6698, 0.5545], ["O", 0.7128, 0.0279, 0.5212], ["O", 0.1127, 0.506, 0.5292], ["O", 0.5773, 0.0605, 0.6068], ["O", 0.1452, 0.1084, 0.9792], ["O", 0.9058, 0.7845, 0.7117], ["O", 0.8473, 0.3971, 0.983], ["Ga", 0.6644, 0.9665, 0.8261], ["La", 0.865, 0.1666, 0.5175], ["O", 0.3294, 0.4364, 0.876], ["La", 0.3145, 0.5453, 0.6672], ["La", 0.5821, 0.4822, 0.5424], ["O", 0.5042, 0.9302, 0.8126], ["O", 0.7737, 0.673, 0.4643], ["O", 0.9928, 0.2594, 0.9431], ["O", 0.224, 0.4469, 0.6073]]}, "structure_after_r2scan": {"lattice_angstrom": [[10.88, 0.0, 0.0], [0.0, 10.88, 0.0], [0.0, 0.0, 32.257]], "sites_fractional": [["Si", 0.9712, 0.985, 0.4226], ["Si", 0.2819, 0.2803, 0.4239], ["Si", 0.0186, 0.5241, 0.4176], ["Si", 0.2269, 0.7244, 0.4254], ["Si", 0.5235, 0.0225, 0.4207], ["Si", 0.7226, 0.2346, 0.4184], ["Si", 0.5003, 0.4734, 0.4226], ["Si", 0.7871, 0.7599, 0.4235], ["Si", 0.132, 0.3762, 0.3812], ["Si", 0.3768, 0.1282, 0.381], ["Si", 0.1263, 0.8775, 0.3841], ["Si", 0.3817, 0.6247, 0.385], ["Si", 0.6247, 0.3738, 0.3749], ["Si", 0.8705, 0.1246, 0.3793], ["Si", 0.6314, 0.8691, 0.3839], ["Si", 0.8842, 0.632, 0.3753], ["Si", 0.0026, 0.2507, 0.3388], ["Si", 0.2498, 0.0014, 0.3392], ["Si", 0.0076, 0.7587, 0.336], ["Si", 0.2551, 0.503, 0.3387], ["Si", 0.4974, 0.2481, 0.3355], ["Si", 0.7477, 0.9968, 0.3377], ["Si", 0.5015, 0.7502, 0.3399], ["Si", 0.7531, 0.5036, 0.3364], ["Si", 0.125, 0.125, 0.2951], ["Si", 0.375, 0.375, 0.2951], ["Si", 0.125, 0.625, 0.2951], ["Si", 0.375, 0.875, 0.2951], ["Si", 0.625, 0.125, 0.2951], ["Si", 0.875, 0.375, 0.2951], ["Si", 0.625, 0.625, 0.2951], ["Si", 0.875, 0.875, 0.2951], ["Si", 0.0, 0.0, 0.253], ["Si", 0.25, 0.25, 0.253], ["Si", 0.0, 0.5, 0.253], ["Si", 0.25, 0.75, 0.253], ["Si", 0.5, 0.0, 0.253], ["Si", 0.75, 0.25, 0.253], ["Si", 0.5, 0.5, 0.253], ["Si", 0.75, 0.75, 0.253], ["Si", 0.125, 0.375, 0.2108], ["Si", 0.375, 0.125, 0.2108], ["Si", 0.125, 0.875, 0.2108], ["Si", 0.375, 0.625, 0.2108], ["Si", 0.625, 0.375, 0.2108], ["Si", 0.875, 0.125, 0.2108], ["Si", 0.625, 0.875, 0.2108], ["Si", 0.875, 0.625, 0.2108], ["Si", 0.0, 0.25, 0.1686], ["Si", 0.25, 0.0, 0.1686], ["Si", 0.0, 0.75, 0.1686], ["Si", 0.25, 0.5, 0.1686], ["Si", 0.5, 0.25, 0.1686], ["Si", 0.75, 0.0, 0.1686], ["Si", 0.5, 0.75, 0.1686], ["Si", 0.75, 0.5, 0.1686], ["Si", 0.125, 0.125, 0.1265], ["Si", 0.375, 0.375, 0.1265], ["Si", 0.125, 0.625, 0.1265], ["Si", 0.375, 0.875, 0.1265], ["Si", 0.625, 0.125, 0.1265], ["Si", 0.875, 0.375, 0.1265], ["Si", 0.625, 0.625, 0.1265], ["Si", 0.875, 0.875, 0.1265], ["Si", 0.9988, 0.0039, 0.0831], ["Si", 0.2452, 0.2503, 0.0831], ["Si", 0.0037, 0.5, 0.0838], ["Si", 0.2527, 0.7477, 0.0824], ["Si", 0.5009, 0.9967, 0.0827], ["Si", 0.748, 0.2477, 0.0843], ["Si", 0.4996, 0.4974, 0.0856], ["Si", 0.7499, 0.7512, 0.0851], ["Si", 0.1163, 0.3717, 0.038], ["Si", 0.374, 0.125, 0.042], ["Si", 0.1222, 0.8737, 0.0414], ["Si", 0.3824, 0.6171, 0.0405], ["Si", 0.615, 0.3664, 0.0436], ["Si", 0.8727, 0.132, 0.0395], ["Si", 0.6247, 0.8658, 0.0398], ["Si", 0.8777, 0.6287, 0.0441], ["Si", 0.9514, 0.2904, 0.9941], ["Si", 0.2309, 0.019, 0.0013], ["Si", 0.9719, 0.7726, 0.9989], ["Si", 0.2728, 0.4711, 0.0003], ["Si", 0.4768, 0.264, 0.997], ["Si", 0.7679, 0.9816, 0.0008], ["Si", 0.5402, 0.7022, 0.9966], ["Si", 0.7438, 0.4998, 0.0093], ["O", 0.857, 0.1976, 0.7289], ["La", 0.0358, 0.0872, 0.6018], ["La", 0.4937, 0.0934, 0.5405], ["O", 0.0375, 0.9312, 0.6502], ["Ga", 0.7034, 0.5134, 0.8731], ["O", 0.5176, 0.1832, 0.7028], ["O", 0.9723, 0.0522, 0.7913], ["O", 0.2459, 0.1341, 0.6368], ["O", 0.421, 0.8668, 0.5454], ["O", 0.3589, 0.5564, 0.5431], ["O", 0.4958, 0.4964, 0.6828], ["O", 0.6343, 0.4146, 0.6114], ["O", 0.791, 0.4669, 0.5257], ["Ga", 0.7304, 0.7085, 0.8075], ["Ga", 0.3459, 0.9786, 0.853], ["La", 0.9387, 0.728, 0.8776], ["La", 0.9006, 0.7514, 0.6397], ["O", 0.8716, 0.8794, 0.9873], ["La", 0.2382, 0.7467, 0.9418], ["La", 0.1266, 0.1049, 0.9072], ["O", 0.6698, 0.3367, 0.7539], ["La", 0.0816, 0.4463, 0.9028], ["O", 0.5912, 0.4983, 0.4629], ["O", 0.2141, 0.5347, 0.9595], ["O", 0.9354, 0.4748, 0.4552], ["O", 0.39, 0.3792, 0.4388], ["O", 0.3727, 0.3676, 0.9828], ["Ga", 0.1814, 0.2222, 0.6828], ["O", 0.7305, 0.0339, 0.6865], ["O", 0.8097, 0.1763, 0.6065], ["Ga", 0.6789, 0.1724, 0.7231], ["Ga", 0.0832, 0.9525, 0.8174], ["Ga", 0.2717, 0.7786, 0.7598], ["O", 0.6407, 0.3959, 0.9085], ["O", 0.7415, 0.8938, 0.6077], ["O", 0.1221, 0.6212, 0.436], ["O", 0.2674, 0.7694, 0.4725], ["O", 0.7115, 0.8716, 0.795], ["O", 0.7632, 0.3024, 0.4614], ["La", 0.3746, 0.1093, 0.7629], ["La", 0.4485, 0.3104, 0.882], ["Ga", 0.0495, 0.4357, 0.6331], ["O", 0.6421, 0.1008, 0.7762], ["O", 0.2487, 0.0148, 0.5175], ["O", 0.1671, 0.0964, 0.72], ["La", 0.9564, 0.0029, 0.7213], ["La", 0.9991, 0.6489, 0.7464], ["Ga", 0.1379, 0.1173, 0.4955], ["O", 0.2006, 0.7218, 0.7103], ["O", 0.4792, 0.7553, 0.9545], ["O", 0.0201, 0.7265, 0.9539], ["O", 0.3526, 0.1023, 0.8934], ["O", 0.5533, 0.5001, 0.8377], ["O", 0.2247, 0.0458, 0.8204], ["O", 0.7848, 0.4022, 0.6726], ["O", 0.4678, 0.269, 0.8087], ["La", 0.946, 0.2624, 0.8045], ["La", 0.7898, 0.8375, 0.5331], ["O", 0.6506, 0.6448, 0.7613], ["O", 0.1217, 0.8153, 0.7852], ["La", 0.2746, 0.9099, 0.6707], ["O", 0.4667, 0.9807, 0.4654], ["O", 0.6948, 0.6737, 0.6581], ["O", 0.9391, 0.9911, 0.5495], ["O", 0.3493, 0.6416, 0.7813], ["La", 0.2375, 0.3729, 0.5406], ["O", 0.0605, 0.2622, 0.8638], ["Ga", 0.6365, 0.2545, 0.8031], ["La", 0.5161, 0.4827, 0.7628], ["La", 0.6435, 0.8251, 0.7175], ["Ga", 0.7721, 0.4914, 0.4688], ["O", 0.2287, 0.2396, 0.4693], ["O", 0.1413, 0.6489, 0.8808], ["O", 0.435, 0.2915, 0.5594], ["O", 0.623, 0.1297, 0.4339], ["O", 0.6497, 0.5992, 0.9849], ["O", 0.2941, 0.7326, 0.6204], ["La", 0.7528, 0.2237, 0.915], ["La", 0.4418, 0.2659, 0.6426], ["O", 0.8992, 0.6832, 0.8065], ["La", 0.531, 0.7949, 0.6054], ["O", 0.3503, 0.8339, 0.8825], ["O", 0.9765, 0.4271, 0.751], ["O", 0.8754, 0.877, 0.4407], ["O", 0.709, 0.6843, 0.8642], ["Ga", 0.6492, 0.5147, 0.661], ["O", 0.2884, 0.345, 0.6946], ["O", 0.2998, 0.946, 0.9633], ["O", 0.4865, 0.8506, 0.6711], ["O", 0.7127, 0.0359, 0.958], ["O", 0.5274, 0.2047, 0.9539], ["O", 0.0337, 0.5743, 0.6645], ["O", 0.9229, 0.4194, 0.5949], ["O", 0.353, 0.911, 0.739], ["Ga", 0.9305, 0.5354, 0.5493], ["O", 0.8803, 0.5022, 0.8815], ["O", 0.0421, 0.9293, 0.873], ["O", 0.7609, 0.268, 0.8403], ["O", 0.0715, 0.2115, 0.5383], ["O", 0.6393, 0.6837, 0.5578], ["O", 0.6314, 0.0576, 0.8747], ["O", 0.0067, 0.0674, 0.4638], ["Ga", 0.7039, 0.0472, 0.629], ["O", 0.927, 0.6967, 0.568], ["La", 0.5072, 0.9789, 0.9333], ["Ga", 0.7871, 0.3401, 0.6178], ["Ga", 0.9073, 0.3461, 0.7081], ["La", 0.3596, 0.6286, 0.8518], ["O", 0.0248, 0.2909, 0.666], ["Ga", 0.3507, 0.898, 0.4947], ["La", 0.2194, 0.6996, 0.553], ["O", 0.6929, 0.0447, 0.5249], ["O", 0.0937, 0.5309, 0.536], ["O", 0.547, 0.084, 0.6107], ["O", 0.1373, 0.1139, 0.9796], ["O", 0.8771, 0.7987, 0.7126], ["O", 0.8386, 0.3986, 0.9856], ["Ga", 0.6279, 0.99, 0.8223], ["La", 0.8508, 0.1716, 0.5176], ["O", 0.2955, 0.4413, 0.8762], ["La", 0.2796, 0.5639, 0.6688], ["La", 0.5649, 0.4984, 0.5416], ["O", 0.4625, 0.9674, 0.8133], ["O", 0.7648, 0.6792, 0.4656], ["O", 0.9705, 0.2567, 0.9447], ["O", 0.2066, 0.4307, 0.613]]}, "definitions": "The barrier for holes is the channel's valence edge less the insulator's, and that for electrons is the insulator's conduction edge less the channel's. By our own rule, the glass's valence edge passes over one filled level for every 20 anions, which in oxides usually puts it 0.2 to 0.7 eV under the highest, and with nitrogen can put it further. Its conduction edge passes over up to as many empty levels that are spread over fewer than ten atoms.", "run_times": ["r²SCAN and HSE06 on the channel's crystal in our DFT code (8 atoms): 26 s on 16 vCPUs (Intel Xeon).", "melt, quench and vibrations of the glass with PET-MAD, 6 runs (100 atoms): 925 to 2,149 s each on 4 vCPUs (AMD EPYC, Intel Xeon).", "r²SCAN relaxation of the glass in our DFT code, 6 runs (100 atoms): 144 to 600 s each on 16 vCPUs (AMD EPYC).", "levels of the glass in our DFT code, once with HSE06 and twice with dielectric-dependent PBE0, 6 runs (100 atoms): 343 to 1,923 s each on 16 vCPUs (AMD EPYC, Intel Xeon).", "melt and quench of the insulator on the channel with PET-MAD, 10 runs (214 atoms): 985 to 3,556 s each on 16 vCPUs (AMD EPYC).", "r²SCAN relaxation of the stack in our DFT code, 10 runs (214 atoms): 149 to 768 s each on 16 vCPUs (AMD EPYC, Intel Xeon)."]}